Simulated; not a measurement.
{"formula": "HfNbMnFe", "space_group": "P4mm", "property": "magnetic moments under pressure", "method": {"name": "r²SCAN, from cells of slightly less and more volume with the shape and atoms relaxed, at 0 K", "program": "dft", "known_error": "In our tests of r²SCAN on three strongly magnetic metals, the net moment's fall with pressure was within 12% of the measured one in two of them, but three times too small in YFe₂, and in 29 crystals whose d ln m/d ln V was 1 or more, another meta-GGA found no magnetic order in half, and typically differed by a factor of two in the rest."}, "notes": ["The values leave out spin–orbit coupling.", "The remaining notes are on the crystal's structure and ground state.", "r²SCAN puts the magnetic metals Cr, Fe and Co too low in energy beside many of their compounds, so one that has been made can seem unstable, most of all where that element is among its competing phases.", "r²SCAN can give a metal moments that are too large, or that the real one lacks, and can choose the wrong order."], "structure": {"cell": {"a": 3.101, "c": 6.18}, "sites": [["Hf", "1a", 0, 0, 0], ["Nb", "1a", 0, 0, 0.4971], ["Mn", "1b", 0.5, 0.5, 0.2625], ["Fe", "1b", 0.5, 0.5, 0.7392]], "relaxed_in": "r²SCAN", "starting_structure": "a calculated one from the Alexandria database"}, "values": {"log_moment_slope_with_log_volume": 3.49, "hydrostatic_bulk_modulus_GPa": 185}, "ground_state": {"method": "r²SCAN", "program": "dft", "energy_above_hull_meV_per_atom": 144, "magnetic_order": "antiferromagnetic"}, "notes_on_the_results": {"notes": ["With 2% less and more volume (steps of 0.02 in ln V), and the shape and atoms relaxed, in the same magnetic order, the pressure changes by +3.86 and −3.53 GPa, which is a bulk modulus of 185 GPa. Each 1% of volume changes a by 0.33% and c by 0.33%.", "The integral of the spin density's size, which is 0.51 μB per atom, changes by −6.82% when squeezed and by +7.16% when stretched, so d ln m/d ln V is 3.49."]}, "run_times": {"this_property": ["r²SCAN relaxation in a fixed cell, 5 runs (8 atoms, 726 k-points, spin-polarised): from 33 s (1 step) to 87 s (4 steps) on 16 vCPUs (Intel Xeon), summing to 4.6 min."]}}